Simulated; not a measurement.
{"formula": "MgTi2", "space_group": "I4/mmm", "property": "electric field gradients and quadrupole couplings", "method": {"name": "r²SCAN", "program": "dft", "known_error": "In our tests on 74 crystals, 83 quadrupole couplings of various elements lay typically 10% from the measured ones, and within 25% four times in five, though small ones can be far off."}, "notes": ["The gradients are for atoms at rest. Vzz is the tensor's principal value of largest size. A coupling is the size of eQVzz/h, for the isotope's tabulated quadrupole moment Q (Stone, IAEA, INDC(NDS)-0833, 2021)."], "caution": "Some of these results are doubtful; see the notes after them.", "structure": {"cell": {"a": 2.842, "c": 13.979}, "sites": [["Mg", "2a", 0, 0, 0], ["Ti", "4e", 0, 0, 0.3195]], "relaxed_in": "r²SCAN", "starting_structure": "a calculated one from the Open Quantum Materials Database"}, "values": {"sites": {"Mg": {"Vzz_1e21_V_per_m2": -1.62, "asymmetry": 0.0, "isotope": "25Mg", "quadrupole_coupling_size_MHz": 7.78, "highest_NQR_line_MHz": 2.33}, "Ti": {"Vzz_1e21_V_per_m2": -1.0, "asymmetry": 0.0, "Vzz_axis": "along c", "isotope": "49Ti", "quadrupole_coupling_size_MHz": 5.94, "highest_NQR_line_MHz": 1.27}}}, "ground_state": {"method": "r²SCAN", "program": "dft", "energy_above_hull_meV_per_atom": 32, "magnetic_order": "none"}, "notes_on_the_results": {"notes": ["At Mg, a coarser mesh of k-points may change the gradient by up to a quarter, or by 0.04 × 10²¹ V/m² where it is small.", "The remaining notes are on the crystal's structure and ground state.", "The crystal's relaxation began in space group Fmmm with 3 atoms in the primitive cell, and ended within 0.03 Å of the higher symmetry of space group I4/mmm.", "Learned potentials relaxed some other structures of this formula and put them higher, and DFT didn't calculate them, so one may still be lower."]}, "run_times": {"this_property": ["r²SCAN single point with electric field gradients (3 atoms, 18,225 k-points): 8 s on 16 vCPUs (AMD EPYC).", "r²SCAN single point with electric field gradients (3 atoms, 6,912 k-points): 14 s on 4 vCPUs (AMD EPYC).", "Together these used 3.1 vCPU-minutes."]}}